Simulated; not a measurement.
{"formula": "Zn7Al", "space_group": "I4/mmm", "property": "electric field gradients and quadrupole couplings", "method": {"name": "r²SCAN", "program": "dft", "known_error": "In our tests on 74 crystals, 83 quadrupole couplings of various elements lay typically 10% from the measured ones, and within 25% four times in five, though small ones can be far off."}, "caution": "Some of these results are doubtful; see the notes after them.", "structure": {"cell": {"a": 3.877, "c": 15.534}, "sites": [["Zn", "2a", 0, 0, 0], ["Zn", "4e", 0, 0, 0.2503], ["Zn", "8g", 0, 0.5, 0.1267], ["Al", "2b", 0, 0, 0.5]], "relaxed_in": "r²SCAN", "starting_structure": "a calculated one from the Alexandria database"}, "values": {"sites": null}, "ground_state": {"method": "r²SCAN", "program": "dft", "energy_above_hull_meV_per_atom": 36, "magnetic_order": "none"}, "notes_on_the_results": {"notes": ["The gradients are for atoms at rest. Vzz is the tensor's principal value of largest size, in 10²¹ V/m², and η its asymmetry. C_Q is the size of eQVzz/h, for ²⁷Al, which has spin 5/2 and Q = +146.6 mb (Stone, IAEA, INDC(NDS)-0833, 2021). A site's number counts its element's sites in the structure's order. None is given as a value, since a gradient at Al didn't settle.", "The gradient at Al didn't settle, since its Vzz of about +0.06 changes by 0.04 on a coarser mesh of k-points.", "Vzz at other sites: Zn1 +0.76, Zn2 −0.06, Zn3 +0.39.", "At another element's site that isn't called unsure, a coarser mesh of k-points may change the gradient by up to a quarter, or by 0.04 × 10²¹ V/m² where it is small."]}, "run_times": {"this_property": ["r²SCAN single point with electric field gradients (8 atoms, 3,456 k-points): 30 s on 16 vCPUs (Intel Xeon).", "r²SCAN single point with electric field gradients (8 atoms, 1,600 k-points): 19 s on 4 vCPUs (Intel Xeon).", "Together these used 9.3 vCPU-minutes."]}}